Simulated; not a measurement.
{"material": "amorphous Ge₉As₅Sb₅Se₈₁", "nominal_atomic_percent": {"As": 5.0, "Ge": 9.0, "Sb": 5.0, "Se": 81.0}, "how_its_cells_were_made": "A learned potential (a NEP) cooled 6 melts of about 100 atoms (starting temperature 1200 K) at 0.7 K/ps, under 0.3 GPa, and another, PET-MAD, annealed them. VASP, in r²SCAN+rVV10 without spin, then relaxed each glass's atoms and volume at 0 K. The melts were cooled under a load, which was chosen to bring six trial glasses near their measured densities. So fast a quench leaves more disorder than a real glass has, and the composition may really crystallise or unmix.", "cells": 6, "density": {"method": "The volume that VASP's r²SCAN+rVV10 gave after the learned potential's quench.", "known_error": "It was about 4% under the measured density in 32 chalcogenide glasses and films.", "g_per_cm3": 4.36}, "thermal_conductivity": {"method": "Calculated by the harmonic theory of Allen and Feldman, in r²SCAN+rVV10 without spin, by our plane-wave PAW DFT code. That relaxed each cell's atoms again at its volume, to 0.003 eV/Å, and found its force constants by perturbation theory, at 300 eV and Γ. They were interpolated to 4×4×4 wavevectors, with the long-ranged forces of the Born charges. Those forces are left out in cell 1, where the filled and empty levels at that k-point, which may be a defect's, lie within 0.5 eV, and the levels there are smeared by 0.05 eV. A mode's diffusivity sums its couplings to the others by the heat flux, and we gave that sum's delta function a Gaussian's standard deviation of 0.35 to 0.36 meV, which is four spacings of the lower half of the modes. The modes have Bose–Einstein statistics, and the structure is frozen at every temperature. Anharmonicity, the long free paths of sound waves, any electrons' heat and a film's interfaces are left out.", "known_error": "It usually reads low, and it failed its check on changes. For about 35 chalcogenide glasses and films at room temperature, it gave a median of about 0.75 of the measured value, and 0.6 to 1.15 for eight in ten. Most bulk selenides read about 0.7, as did Ge₂Sb₂Te₅, the best-measured film, while one laboratory's films and two Te-rich glasses mostly read high. It followed the changes among bulk Ge–Ga–Se glasses, but among like tellurides it did worse than assuming none. Other temperatures are unchecked, and many such glasses soften or crystallise below 600 K.", "numerical_tests": "In tests on about ten chalcogenide cells, another k-point moved the value at 300 K by up to 4%, and the recommended 500 eV by about 1% at most. Leaving out the Born charges' forces lowered it by 2 to 6%. VASP's force constants, with our own sum, gave 7% more in one cell. Twice the atoms moved GeSe₂'s by −1 ± 3%.", "cautions": ["Some of these results are doubtful; see the notes after them."], "at_300_k_w_per_m_k": 0.132, "its_standard_error_over_the_cells": 0.001, "by_cell_at_300_k_w_per_m_k": {"1": 0.131, "2": 0.132, "3": 0.137, "4": 0.13, "5": 0.129, "6": 0.134}, "thermal_diffusivity_at_300_k_mm2_per_s": 0.103, "by_temperature_w_per_m_k": {"100 K": 0.122, "150 K": 0.128, "200 K": 0.13, "250 K": 0.132, "300 K": 0.132, "400 K": 0.133, "500 K": 0.133, "600 K": 0.134}, "notes_on_the_results": {"cautions": ["In cells 1 and 2, some interpolated modes away from Γ are imaginary, and are left out."]}}, "minimum_thermal_conductivity": {"method": "Cahill and Pohl's formula, for comparison, with the speeds of sound from Voigt's averages of VASP's r²SCAN+rVV10 elastic constants. For those a learned potential proposed how the ions follow a strain.", "known_error": "It reads high. For about 35 chalcogenides, the value at 300 K was a median 1.3 times the measured one, and 1.1 to 2.1 for eight in ten. Such cells' Young's moduli average about 14% under the measured ones, so the speeds are probably a little low.", "longitudinal_and_transverse_speeds_km_per_s": [2.09, 1.11], "at_300_k_w_per_m_k": 0.24, "at_high_temperature_w_per_m_k": 0.25}, "thermodynamics": {"method": "Our harmonic sums over the same r²SCAN+rVV10 modes of our DFT code, at constant volume.", "known_error": "They weren't checked against measurements. They leave out anharmonicity, expansion, the glass transition and the configurational entropy.", "heat_capacity_j_per_g_k": {"100 K": 0.221, "150 K": 0.26, "200 K": 0.279, "250 K": 0.289, "300 K": 0.295, "400 K": 0.302, "500 K": 0.305, "600 K": 0.306}, "vibrational_entropy_at_300_k_j_per_k_and_mole_of_atoms": 43.2, "zero_point_energy_mev_per_atom": 25.4}, "vibrations": {"method": "Our sums over the same harmonic r²SCAN+rVV10 modes and Allen–Feldman diffusivities of our DFT code, with the cells pooled. A participation ratio is 1 where all atoms share a mode's energy equally.", "known_error": "They weren't checked against measurements. In four cells of various glasses, VASP's wavenumbers agreed within about 5 cm⁻¹ (root mean square). So small a cell describes the lowest band poorly, and overstates a localised mode's participation ratio.", "columns": ["per cent of the modes", "their mean diffusivity in mm²/s", "per cent of the conductivity at 300 K", "their mean participation ratio at Γ", "per cent of the infrared intensity at Γ, by the Born charges of cells 2, 3, 4, 5 and 6"], "by_wavenumber_per_cm": {"0 to 20": [3.7, 0.387, 14.6, 0.4, 0.4], "20 to 40": [10.5, 0.249, 26.8, 0.49, 1.1], "40 to 60": [11.7, 0.18, 21.4, 0.48, 1.9], "60 to 80": [10.8, 0.132, 14.4, 0.44, 3.0], "80 to 100": [9.9, 0.097, 9.7, 0.39, 4.1], "100 to 120": [9.0, 0.067, 6.0, 0.33, 4.1], "120 to 140": [5.7, 0.035, 2.0, 0.2, 3.3], "140 to 160": [1.0, 0.011, 0.1, 0.09, 1.5], "160 to 180": [0.7, 0.007, 0.0, 0.04, 3.4], "180 to 200": [4.6, 0.012, 0.5, 0.09, 11.9], "200 to 220": [5.1, 0.015, 0.7, 0.09, 10.9], "220 to 240": [5.8, 0.014, 0.8, 0.1, 11.3], "240 to 260": [7.4, 0.017, 1.1, 0.12, 15.9], "260 to 280": [8.6, 0.018, 1.4, 0.12, 13.5], "280 to 300": [4.1, 0.01, 0.4, 0.07, 9.0], "300 to 320": [1.3, 0.005, 0.1, 0.05, 4.8]}}, "dielectric_response": {"method": "Perturbation theory in r²SCAN+rVV10 by our DFT code, on one shifted k-point, with the ions' part from the harmonic modes at Γ. One soft mode can dominate that part in a cell, so these are medians over cells 2, 3, 4, 5 and 6.", "known_error": "These weren't checked against measurements, and defect levels in a quenched cell's gap can inflate them. In 99 chalcogenide cells the electronic constant was a median 6% above that of a method in VASP, and the static one 9%. In cells 2 and 3, the program warned that the k-points may be too few for this response.", "electronic_dielectric_constant": 7.61, "static_dielectric_constant": 10.8, "mean_born_charges_e": {"As": 1.64, "Ge": 2.45, "Sb": 2.62, "Se": -0.54}}, "run_times": ["r²SCAN+rVV10 relaxation, perturbation theory and Allen–Feldman sums in our DFT code (100 atoms): 1,180 s on 16 vCPUs (AMD EPYC).", "r²SCAN+rVV10 relaxation, perturbation theory with a field and Allen–Feldman sums in our DFT code, 5 runs (100 atoms): 1,145 to 1,420 s each on 16 vCPUs (AMD EPYC, Intel Xeon)."]}